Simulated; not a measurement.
{"formula": "Na4UO2(CO3)3", "space_group": "Cc", "property": "band gap", "method": {"name": "HSE06, without phonons or spin–orbit coupling, but for the values that name the coupling", "program": "dft"}, "notes": ["The change that spin–orbit coupling makes to the gap is from HSE06 made self-consistent with it.", "Coordinates of k are in the reciprocal axes of the conventional cell."], "structure": {"cell": {"a": 9.26, "b": 16.042, "c": 6.42, "beta": 92.13}, "sites": [["Na", "4a", 0, 0.0039, 0], ["Na", "4a", 0.0886, 0.2186, 0.7919], ["Na", "4a", 0.1312, 0.4364, 0.7944], ["Na", "4a", 0.285, 0.1518, 0.2121], ["U", "4a", 0.0022, 0.3338, 0.2567], ["C", "4a", 0.2942, 0.036, 0.7953], ["C", "4a", 0.3011, 0.3729, 0.2201], ["C", "4a", 0.41, 0.3357, 0.7376], ["O", "4a", 0.0418, 0.1878, 0.2004], ["O", "4a", 0.1981, 0.4283, 0.1948], ["O", "4a", 0.2, 0.0199, 0.2931], ["O", "4a", 0.2548, 0.2973, 0.243], ["O", "4a", 0.2646, 0.1145, 0.8297], ["O", "4a", 0.3239, 0.2748, 0.7812], ["O", "4a", 0.3717, 0.4105, 0.7323], ["O", "4a", 0.4323, 0.3918, 0.2236], ["O", "4a", 0.4293, 0.0218, 0.7613], ["O", "4a", 0.4738, 0.1639, 0.473], ["O", "4a", 0.5304, 0.1679, 0.0407]], "relaxed_in": "r²SCAN", "starting_structure": "a measured one from the Crystallography Open Database"}, "values": {"band_gap_eV": 4.25, "gap_type": "direct", "valence_top_at": "Γ", "conduction_bottom_at": "Γ", "least_direct_gap_eV": 4.25, "band_gap_with_spin_orbit_eV": 4.02, "least_direct_gap_with_spin_orbit_eV": 4.02}, "ground_state": {"method": "r²SCAN", "program": "dft", "energy_above_hull_meV_per_atom": 0, "band_gap_eV": 2.58, "band_gap_with_spin_orbit_eV": 2.35, "magnetic_order": "none"}, "notes_on_the_results": {"notes": ["The conduction bands are as low at the zone-boundary point k = (0.5, 0.5, −0.5), to within 0.01 eV.", "A uranyl group also absorbs light from about 2.5 eV (Skrodzki et al., 2018, Sci. Rep. 8, 11629), by an excitation within the group, which a band gap leaves out."]}, "run_times": {"this_property": ["HSE06 single point with band energies, 2 runs (38 atoms, bands at 3 k-points): 2.5 min (9 k-points) and 6.1 min (24 k-points) on 16 vCPUs (AMD EPYC).", "HSE06+SOC single point with band energies (38 atoms, 9 k-points, bands at 3 k-points): 9.7 min on 32 vCPUs (AMD EPYC).", "Together these used 7.5 vCPU-hours."]}}